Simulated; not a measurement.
{"formula": "Ba2GeS4", "space_group": "Pnma", "property": "point defect", "of": {"defect": "interstitial Ge"}, "method": {"name": "r²SCAN+rVV10 supercell at one k-point, searched from several starting structures in PBEsol, corrected for its size, and set against HSE06's band edges", "program": "VASP 6.6.1, with our DFT code for the band edges and the permittivity, and pydefect 0.10.1 for the correction"}, "notes": ["Charges from +4 to −2 were calculated, in a supercell of 56 atoms whose images lie 11.3 Å apart. There, at one mean-value k-point, away from Γ, VASP relaxed 25 defect structures with PBEsol, and then, with r²SCAN+rVV10, the best at each charge that the defect held. A relaxation stops, often at its first step in the second functional, once it is predicted to gain under 4 meV more in the first or 8 meV in the second, and that gain is counted. One that runs out of steps may have up to 50 meV left. The size correction (after Kumagai and Oba) uses a static permittivity of 13 to 21 by axis.", "Each charge's spin was chosen at a k-point that splits degenerate levels, and in PBEsol unless another came close there, so a higher one may be the true one. Only its likeliest places were calculated, so a lower one may have been missed. Only the nearest neighbours are listed, so longer bonds may be left out.", "The remaining notes are on the crystal's structure and ground state.", "A real form can lie above another if it is made at high pressure or temperature. DFT can also misrank two forms, as r²SCAN puts rutile above anatase, and hcp Co above bcc.", "The gap in r²SCAN+rVV10 is typically 20 to 30% too narrow, by our tests."], "caution": "Some of these results are doubtful; see the notes after them.", "values": {"stable_charges": null, "transition_levels": null, "formation_energy_with_fermi_level_at_valence_band_top_eV": null, "formation_energy_with_fermi_level_in_mid_gap_eV": null}, "structure": {"cell": {"a": 8.963, "b": 6.831, "c": 12.279}, "sites": [["Ba", "4c", 0.0186, 0.25, 0.1704], ["Ba", "4c", 0.3738, 0.25, 0.9179], ["Ge", "4c", 0.2725, 0.25, 0.5754], ["S", "4c", 0.0161, 0.25, 0.9048], ["S", "4c", 0.1877, 0.25, 0.4062], ["S", "8d", 0.1743, 0.5131, 0.6471]], "relaxed_in": "r²SCAN+rVV10", "starting_structure": "a measured one from the Crystallography Open Database"}, "ground_state": {"method": "r²SCAN+rVV10", "program": "our DFT code", "energy_above_hull_meV_per_atom": 15, "magnetic_order": "none"}, "notes_on_the_results": {"notes": ["The band edges are HSE06's, by our DFT code, 3.4 eV apart. Aligned by the mean electrostatic potential, HSE06's valence-band top lies 0.38 eV below r²SCAN+rVV10's, and its conduction-band bottom 0.23 eV above r²SCAN+rVV10's, whose gap is 2.76 eV with the supercell's settings. Unless it is said below, a deep level stays put while those edges move, so its depth changes by that edge's shift.", "The defect's levels aren't settled, since at a charge of +4, +2, +1 and −2 the whole cell rearranged. Started from the same rearrangement, the perfect supercell falls by 0.12 eV in PBEsol, so at the search's rough settings the crystal itself isn't stable.", "The study goes on without counting those runs of the defect, so none of the numbers below is settled. That leaves no calculated state at a charge of +4, though one there may be stable. It may lie far lower, so any formation energy below may be far too high, and any charge beyond those that were calculated is a guess. As the Fermi level rises through the gap, the defect's charge goes from +3 to +2, then 0, then −1, then −2. (+3/+2) lies 0.61 eV above the valence-band top and 2.75 eV below the conduction-band bottom. (+2/0) lies 1.46 eV above the valence-band top and 1.91 eV below the conduction-band bottom. It takes more than one electron at once, but there the charge +1 lies 0.09 eV higher, so near that a negative U isn't shown. (0/−1) lies 2.38 eV above the valence-band top and 0.98 eV below the conduction-band bottom. (−1/−2) lies 2.90 eV above the valence-band top and 0.47 eV below the conduction-band bottom.", "At a charge of +2, it has 4 S at 2.32 to 2.78 Å, and one S atom has moved 1.0 Å towards it. At a charge of +3, with one unpaired electron and 73% of the atoms' spin on one Ge and two S, it has 4 S at 2.26 to 2.60 Å, and one S atom has moved 1.2 Å towards it. At a charge of 0, it has 2 S at 2.23 to 2.45 Å and 1 Ge at 2.51 Å, and one S atom has moved 1.6 Å away from it. At a charge of −1, with one unpaired electron and 54% of the atoms' spin on one Ge, it has 1 S at 2.23 Å and 1 Ge at 2.40 Å, and one S atom has moved 1.5 Å away from it. At a charge of −2, it has 1 S at 2.24 Å and 1 Ge at 2.34 Å, and one S atom has moved 1.6 Å away from it.", "Formation energy, not settled: 2.30 eV with the Fermi level in mid-gap (−1.22 eV at the valence-band top and 0.85 eV at the conduction-band bottom), under the conditions of growth that favour the defect most, with a chemical potential, counted from the element at 0 K, of 0.00 eV for Ge, in equilibrium with elemental Ge. Under the conditions that favour it least, it costs 1.70 eV more. Where the energy is below zero, the defect would form until it had moved the Fermi level.", "At a charge of +2 the defect can capture an electron from the conduction-band bottom, which frees 1.82 eV. Its luminescence isn't settled, since its levels aren't, so these numbers are only for information. The atoms then move, by 15.2 amu^½ Å in mass-weighted distance, and give 1.50 eV to phonons, so the emission peaks at 0.32 eV. Of that relaxation, 0.21 eV is the correction for the cell's size, mostly for the ions' polarisation beyond it. The motion and its forces are only those within the cell. By the forces that set off that motion, the phonons' mean energy is 10 meV, and so the Huang–Rhys factor is 146. That makes the band 0.29 eV wide at half its height in the cold, and 0.66 eV at 300 K. The two states' parabolas cross 0.02 eV up, which is the classical barrier to capture without light. Any error in HSE06's gap passes into these energies. This capture is at the level (+2/+1), 1.55 eV above the valence-band top and 1.82 eV below the conduction-band bottom. That isn't among the levels above, since the state at a charge of +1 misses being stable by 0.09 eV where it comes nearest. In that state, with one unpaired electron and 61% of the atoms' spin on one Ge, it has 2 S at 2.35 to 2.39 Å, and 2 S atoms have moved 0.8 to 0.9 Å off their sites.", "At a charge of +4, +2, +1, 0 and −2 at least one starting structure didn't settle, or rearranged the whole cell, and is left out.", "These further numbers aren't settled. States at a charge of +4, +2, +1 and −2 aren't counted, since the whole cell rearranged. If they are counted, then by r²SCAN+rVV10's own states, at +4, +3, +2, +1, 0, −1 and −2, (+4/+2) lies 0.23 eV above the valence-band top, (+2/+1) lies 1.39 eV below the conduction-band bottom, (+1/0) lies 1.37 eV below the conduction-band bottom and (−1/−2) lies 0.58 eV below the conduction-band bottom. A rearranged cell's energy may include the 0.12 eV that the perfect supercell gains too. The formation energy in mid-gap is then 1.70 eV, under the conditions of growth that favour the defect most.", "The remaining notes are on the crystal's structure and ground state.", "The crystal lies 15 meV per atom above another structure of this formula, one built by analogy with a form of Sr₂GeS₄, in space group P2_1/m."], "on_the_method": {"known_error": "This sort of defect wasn't checked systematically, but donors' levels deeper than 0.1 eV were 0.4 eV from measured ones on average, and anion vacancies' 0.6 eV; formation energies were 0.5 eV off for Schottky and Frenkel pairs, nearly all in halides, and a like calculation of neutral oxygen vacancies was 0.8 eV off."}}, "run_times": {"this_property": ["Our DFT code, r²SCAN single point (28 atoms, 18 k-points): 24 s on 4 vCPUs (AMD EPYC).", "Our DFT code, r²SCAN single point (28 atoms, 48 k-points): 8 s on 16 vCPUs (AMD EPYC).", "Our DFT code, r²SCAN single point with band energies, 2 runs (28 atoms, 18 k-points): 13 s (bands at 19 k-points) and 22 s (bands at 44 k-points) on 16 vCPUs (AMD EPYC).", "Our DFT code, HSE06 single point with band energies (28 atoms, 18 k-points, bands at 1 k-point): 3.6 min on 32 vCPUs (AMD EPYC).", "Our DFT code, r²SCAN single point with band energies (28 atoms, 32 k-points, bands at 4 k-points): 14 s on 16 vCPUs (AMD EPYC).", "Our DFT code, r²SCAN DFPT Γ-point phonons, permittivity and Born charges with their ground state (28 atoms, 24 k-points, further k-points of its own for the field's response): 3.8 min on 16 vCPUs (AMD EPYC).", "pydefect, finite-size charge corrections, 31 runs: 2 to 3 s each on 4 vCPUs (AMD EPYC), summing to 78 s.", "Its runs, timed or not, include those on the perfect crystal, and any on an element, but not those behind its hull of competing phases."]}}